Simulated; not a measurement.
{"formula": "W2O3(PO4)2", "space_group": "Pnma", "property": "point defect", "of": {"defect": "O vacancy", "site": ["O", "4c", 0.3278, 0.25, 0.5176]}, "method": {"name": "HSE06 supercell at one k-point, with the atoms held where r²SCAN left them after a search in PBEsol, and corrected for its size", "program": "VASP 6.6.1, with our DFT code for the band gap and the permittivities, and pydefect 0.10.1 for the correction", "known_error": "Seven anion vacancies' levels were 0.5 eV from measured ones on average."}, "notes": ["Only the nearest neighbours are listed, so longer bonds may be left out.", "In such a compound of W, HSE06's gap may be too wide as well as too narrow, and the levels' depths err with it.", "The remaining notes are on the crystal's structure and ground state.", "The gap in r²SCAN is typically 20 to 30% too narrow, by our tests."], "caution": "Some of these results are doubtful; see the notes after them.", "values": {"host_band_gap_eV": 3.96, "stable_charges": null, "transition_levels": [{"charges": "+2/+1", "above_valence_band_eV": null, "below_conduction_band_eV": null}, {"charges": "+1/0", "above_valence_band_eV": null, "below_conduction_band_eV": null}]}, "structure": {"cell": {"a": 15.841, "b": 6.256, "c": 8.019}, "sites": [["W", "4c", 0.0606, 0.25, 0.2356], ["W", "4c", 0.1975, 0.25, 0.597], ["P", "4c", 0.2449, 0.25, 0.003], ["P", "4c", 0.4153, 0.25, 0.5915], ["O", "4c", 0.1043, 0.25, 0.6985], ["O", "4c", 0.1525, 0.25, 0.0399], ["O", "4c", 0.157, 0.25, 0.376], ["O", "4c", 0.2617, 0.25, 0.8148], ["O", "4c", 0.3278, 0.25, 0.5176], ["O", "4c", 0.4813, 0.25, 0.453], ["O", "4c", 0.4881, 0.25, 0.1097], ["O", "8d", 0.0683, 0.5556, 0.206], ["O", "8d", 0.2095, 0.556, 0.5818]], "relaxed_in": "r²SCAN", "starting_structure": "a calculated one from the Materials Project"}, "ground_state": {"method": "r²SCAN", "program": "our DFT code", "energy_above_hull_meV_per_atom": 0, "magnetic_order": "none"}, "notes_on_the_results": {"notes": ["Charges from +2 to 0 were calculated, in a supercell of 120 atoms whose images lie 10.2 Å apart. There, at one mean-value k-point, away from Γ, VASP relaxed eight defect structures with PBEsol, and then, with r²SCAN, the best at each charge that the defect held. A relaxation stops, often at its first step in the second functional, once it is predicted to gain under 4 meV more in the first or 8 meV in the second, and that gain is counted. One that runs out of steps may have up to 50 meV left. The size correction (after Kumagai and Oba) uses a static permittivity of 11.0 to 12.2 by axis. Of three sites it is on the one that is lowest at a charge of +2, by 1.07 and 2.48 eV in PBEsol. Its other charges were started only there, and on another site its levels may differ. Of the nine sites that O has, only three were calculated.", "VASP then ran HSE06 on two of the defect's structures and on the perfect cell, with the atoms held. Those are the states that were stable in r²SCAN or might become so, and the hybrid hasn't tested any other charge. The valence-band top is the perfect cell's highest level, moved by r²SCAN's step from its k-point to the true top, and the gap of 4.0 eV is HSE06's by our DFT code. These values leave out spin–orbit coupling, which hardly changes the ground state's gap.", "As the Fermi level rises through the gap, the defect's charge seems to go from +2 to +1, then 0. (+2/+1) isn't settled: at a charge of +1, the study in r²SCAN, with self-interaction taken out, traps its electron, and the hybrid binds it less than that study does, and by under 0.6 eV if at all, on a structure from that study. (+1/0) isn't settled: at a charge of +1, the study in r²SCAN, with self-interaction taken out, traps its electron, and the hybrid binds it less than that study does, and by under 0.6 eV if at all, on a structure from that study. It isn't known whether the defect can turn negative.", "Counting from the valence-band top, the study from r²SCAN's energies, in the same gap, has (+2/+1) at 3.11 eV; (+1/0) not settled. That study's energy at a charge of +1 isn't plain r²SCAN's, whose self-interaction tends to spread a carrier. The trapped electron's energy is taken from its orbital, as calculated in the same structure without that carrier.", "At a charge of +2, one P atom nearby moves 1.6 Å away from the site, and then has 4 O at 1.51 to 1.59 Å.", "With self-interaction taken out, the study in r²SCAN traps an electron 0.85 eV from the conduction-band bottom, at a charge of +1. Methods can differ by half an eV or more on such a carrier, even on one structure.", "These further numbers aren't settled. A state at a charge of +1 isn't counted, since a carrier is bound less than in r²SCAN with its self-interaction taken out. If it is counted, then by HSE06's own states, at +2 and +1, (+2/+1) lies 0.50 eV below the conduction-band bottom."]}, "run_times": {"this_property": ["Our DFT code, r²SCAN single point (60 atoms, 12 k-points): 30 s on 4 vCPUs (AMD EPYC).", "Our DFT code, HSE06 single point with band energies (60 atoms, 8 k-points, bands at 2 k-points): 3.2 min on 32 vCPUs (AMD EPYC).", "Our DFT code, r²SCAN single point with band energies (60 atoms, 30 k-points, bands at 4 k-points): 20 s on 16 vCPUs (AMD EPYC).", "Our DFT code, r²SCAN DFPT Γ-point phonons, permittivity and Born charges with their ground state (60 atoms, 12 k-points, further k-points of its own for the field's response): 6.3 min on 16 vCPUs (AMD EPYC).", "pydefect, finite-size charge corrections, 13 runs: 2 to 8 s each on 4 vCPUs, summing to 41 s.", "Its runs, timed or not, include those on the perfect crystal, and the semilocal search for the defect's structures."]}}